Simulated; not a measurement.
{"formula": "AuVS2", "space_group": "P6_3/mmc", "property": "dielectric response", "method": {"name": "r²SCAN+U (U = 1 eV on V) finite displacements for the vibrations and the Born charges, by forces and Berry phases, and HSE06 perturbation theory for the electronic permittivity, at 0 K, in its magnetic order", "program": "dft", "known_error": "In our tests of this method on magnetic insulators in which HSE06 gave a value, most of them with a U, the electronic permittivity was typically 5% from the measured one (12 crystals, whose mean errors reached 10%), and the static one typically 7% (15, many measured at room temperature, whose mean errors reached 21%)."}, "notes": ["Perturbation theory here doesn't take r²SCAN with spin, so the electronic permittivity is HSE06's, on the same structure.", "The indices and the reflectance, at normal incidence, hold well below the gap and above the vibrations, and the polarisability is by Clausius and Mossotti's relation. A single permittivity is a mean over directions, and the single index and the reflectance follow from the mean electronic permittivity. The principal indices are listed lowest first, and the birefringence is their spread.", "Tensors have x along a and y in the plane of a and b.", "The listed frequencies are harmonic, at Γ and transverse, with each degenerate set given once. Stability away from Γ wasn't calculated.", "The static permittivity is for a cell that keeps its shape, so it leaves out any part from a piezoelectric strain.", "The values leave out spin–orbit coupling.", "The remaining notes are on the crystal's structure and ground state.", "r²SCAN can choose the wrong magnetic order, or give one to a crystal that really has none."], "caution": "Some of these results are doubtful; see the notes after them.", "values": {"static_permittivity": 12.0, "electronic_permittivity": 11.3, "ionic_permittivity": 0.66, "refractive_index": 3.36, "principal_refractive_indices": [3.269, 3.395, 3.426], "birefringence": 0.157, "reflectance_below_the_gap": 0.293, "electronic_polarisability_Å3_per_formula_unit": 13.7, "static_permittivity_tensor": [[10.8, 0, 0], [0, 13.1, 0], [0, 0, 12.1]], "electronic_permittivity_tensor": [[10.7, 0, 0], [0, 11.7, 0], [0, 0, 11.5]], "born_charges_e": [{"site": "Au", "mean": 0.34, "tensor": [[0.67, -0.05, 0], [0.03, 0.07, 0], [0, 0, 0.29]]}, {"site": "V", "mean": 1.28, "tensor": [[0.24, 0, 0], [0, 2.55, 0.33], [0, 1.07, 1.06]]}, {"site": "S", "mean": -0.81, "tensor": [[-0.45, 0.06, -0.05], [0.23, -1.31, -0.16], [-0.24, -0.5, -0.67]]}], "infrared_active_frequencies_cm-1": [42, 42, 51, 93, 93, 119, 219, 229, 255, 347, 347, 371, 371, 443, 445, 456], "permittivity_that_each_adds": [0.01, 0.0, 0.0, 0.02, 0.01, 0.01, 0.0, 0.01, 0.0, 0.14, 0.29, 0.13, 0.02, 0.01, 0.0, 0.01], "other_optical_frequencies_cm-1": [50, 205, 237, 238, 458], "highest_polar_longitudinal_frequency_cm-1": 457}, "structure": {"cell": {"a": 3.252, "c": 14.995}, "sites": [["Au", "2a", 0, 0, 0], ["V", "2c", "1/3", "2/3", 0.25], ["S", "4e", 0, 0, 0.1552]], "relaxed_in": "r²SCAN", "starting_structure": "a calculated one from the Alexandria database"}, "ground_state": {"method": "r²SCAN", "program": "dft", "energy_above_hull_meV_per_atom": 0, "magnetic_order": "antiferromagnetic"}, "notes_on_the_results": {"notes": ["In r²SCAN the gap is under 0.3 eV, so the crystal was relaxed again in r²SCAN+U, with a U of 1 eV on V. These results are for that crystal, and the structure that is given is the one from which it began. The new cell is 8.1% larger, with the space group Ama2, and its gap on the k-mesh is 0.57 eV. Any axes, sites and symmetries in these results are that group's.", "Of the 0.66 that the ions add to the mean permittivity, 0.29 comes from the vibration at 347 cm⁻¹ (kinetic energy 51% V and 48% S), 0.14 from that at 347 cm⁻¹ (53% V and 47% S) and 0.13 from that at 371 cm⁻¹ (51% V and 49% S). The polar vibrations' mean frequency, weighted by what each adds and taken over inverse squares, is 266 cm⁻¹. That leaves out those under 93 cm⁻¹, which together add only 0.02.", "The lowest optical vibration's kinetic energy is 53% S and 47% V, and the highest one's 69% S and 31% V.", "In r²SCAN+U the crystal relaxed again into space group Cmcm, with a volume 8% larger than the given structure's. So the given structure's own values may differ.", "Where the gap without exact exchange is narrow or closed, as it is here, HSE06's electronic permittivity can be far off.", "A comparison in PBEsol, with a U of 2.4 eV on V, on the crystal relaxed again, gave no result. In PBEsol+U the gap is only 0.09 eV, under our limit of 0.1 eV, below which the response to a field may not be converged. That relaxation, and any run in PBEsol with phonons or Berry phases, count in this record's times, but not in its values.", "The remaining notes are on the crystal's structure and ground state.", "In its magnetic order, a distortion strains the crystal by up to 0.4% and shifts atoms by up to 0.02 Å, which is averaged out in the structure that is given.", "Calculated moments can open a gap as narrow as this crystal's in one that is really a metal, as r²SCAN's do in TaSe₂, though a real gap may also be wider."]}, "run_times": {"this_property": ["r²SCAN+U single point, 8 runs (16 atoms, spin-polarised): from 10 s to 20 s (both of those: 20 k-points, light settings) on 4 vCPUs (AMD EPYC), summing to 2.0 min.", "r²SCAN+U single point, 2 runs (16 atoms, spin-polarised): 14 s (160 k-points) and 14 s (140 k-points) on 16 vCPUs (AMD EPYC).", "r²SCAN+U search for the lowest filling of the orbitals, 2 runs (16 atoms, 15 k-points, spin-polarised, light settings): 11 to 36 s each on 4 vCPUs (AMD EPYC).", "r²SCAN+U relaxation, 4 runs (16 atoms, spin-polarised): from 24 s (84 k-points, 7 steps) to 40 s (60 k-points, 6 steps) on 16 vCPUs (AMD EPYC), summing to 2.2 min.", "r²SCAN+U single point with band energies, 3 runs (16 atoms, 140 k-points, spin-polarised): from 23 s (bands at 25 k-points) to 38 s (bands at 103 k-points) on 16 vCPUs (AMD EPYC), summing to 86 s.", "r²SCAN+U finite-difference Γ-point phonons with their ground state (16 atoms, 100 k-points, spin-polarised): 7.4 min on 16 vCPUs (AMD EPYC).", "r²SCAN+U single point with Berry-phase polarisation, 14 runs (16 atoms, 231 k-points, spin-polarised): 13 s to 1.8 min each on 16 vCPUs (AMD EPYC), summing to 18 min.", "HSE06 single point (16 atoms, 30 k-points, spin-polarised): 8.2 min on 16 vCPUs (AMD EPYC).", "HSE06 DFPT permittivity and Born charges with their ground state (16 atoms, 30 k-points, further k-points of its own for the field's response, spin-polarised): 9.4 min on 32 vCPUs (AMD EPYC).", "PBEsol+U single point, 8 runs (16 atoms, spin-polarised): from 8 s (20 k-points, light settings) to 43 s (160 k-points) on 4 vCPUs (AMD EPYC), summing to 2.5 min.", "PBEsol+U search for the lowest filling of the orbitals, 2 runs (16 atoms, 15 k-points, spin-polarised, light settings): 14 to 99 s each on 4 vCPUs (AMD EPYC).", "PBEsol+U relaxation (16 atoms, 60 k-points, spin-polarised, 10 steps): 34 s on 16 vCPUs (AMD EPYC).", "PBEsol+U single point with band energies, 3 runs (16 atoms, 140 k-points, spin-polarised): from 12 s (bands at 26 k-points) to 27 s (bands at 122 k-points) on 16 vCPUs (AMD EPYC), summing to 54 s.", "Together these used 16 vCPU-hours."]}}